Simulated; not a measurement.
{"material": "amorphous SiO₂ on Ga₂AsSb", "family": "amorphous insulators on silicon, germanium and other cubic channels", "design": {"channel": "Ga2AsSb", "host": "Si", "guest": null, "share": 0.1, "nitrogen": 0}, "what": "one periodic stack of amorphous SiO₂ and Ga₂AsSb(001), with two interfaces", "formula": "Ga48As20O118Sb20Si53", "method": "A stack is periodic, with two abrupt interfaces on Ga₂AsSb(001), and has no native oxide, interlayer, hydrogen or fixed charge. Both of the channel's faces end in Ga. The insulator has just enough extra anions to take the electrons of the faces' cut bonds. The channel is an unstrained, ordered cell of eight atoms, and not a random alloy. The insulator was melted and quenched between the faces by the learned potential PET-MAD, with every mass set to 25 u, under restraints that keep the channel whole, its back bonds free of anions, the anions apart and the film unpolarised. Then r²SCAN relaxed it for up to about eight steps at one k-point, with the channel's inner planes held, and lined up the two sides by the potentials at their atoms. The insulator's edges are medians over 6 cells of the glass alone, which PET-MAD quenched and r²SCAN relaxed. They are from PBE0 with 1/ε∞ of exact exchange, in one snapshot of PET-MAD's zero-point and 300 K vibrations. The channel's edges are HSE06's at r²SCAN's lattice, with the valence edge raised as spin–orbit coupling raises r²SCAN's. The code is our DFT code, but for the channel's lattice and spin–orbit shift and the glass's ε∞, which are VASP's.", "check_against_measurements": {"summary": "This method failed its check, against internal photoemission from one group on 12 channels and photoemission from seven groups on silicon. Between channels, a change in the insulator's conduction edge over the channel's valence edge was 0.68 eV off (root mean square), where 0.5 was allowed and predicting no change gives 0.70. A change of insulator was 0.69 eV off for electrons, against 0.64, and 0.87 for holes, against 0.92. Without silica, both were about twice as far off as predicting no change. Against internal photoemission, the conduction edges of insulators other than silica lay 0.5 eV too low on silicon, on average, and 0.5 eV too high on germanium. Barriers for holes were 0.7 eV too high on average, and Al₂O₃'s and HfO₂'s on silicon 0.9 to 2.3 eV too high. Nine of the alloy channels weren't compared, SiGe among them. The channel's gap, which the barrier for electrons subtracts, is unchecked, as are the density, the permittivity and the bonds.", "properties": {}}, "caveats": ["The potential feels no long-range field, and it sets where the ions near the interface end up, and so the interface's dipole. Melting eight pairs again in r²SCAN moved their mean barriers by up to 0.7 eV, and the standard errors leave that out.", "A stack has a gap if r²SCAN gives it over 0.3 eV at its one k-point. The others are averaged in, and the mean is unsound if they are the majority.", "By our own rule, a cell is partly crystallised if its cations' strongest Bragg peak is over half a perfect crystal's. Glassy ones have 0.15 to 0.4 of it, and some lie between.", "The hybrid's gaps of these glasses can miss those of real films by about 2 eV either way. Silica's is 9.9 eV against a measured 8.9 (Afanas'ev and Stesmans, 2000)."], "this_stack": {"electron_barrier_ev": 3.772, "hole_barrier_ev": 5.653, "r2scan_gap_at_one_k_point_ev": 0.927}, "mean_of_all_stacks": {"electron_barrier_ev": 3.805, "hole_barrier_ev": 5.62, "percent_with_a_gap": 80.0}, "partly_crystallised": false, "strongest_bragg_peak_of_the_cations": 0.204, "mean_atom_of_the_channel_faces": {"bonds_to_insulator_anions": 1.812, "bonds_to_insulator_cations": 0.062, "bonds_along_the_face": 0.0, "share_with_under_four_bonds": 0.312}, "largest_force_left_ev_angstrom": 0.086, "quench_ps": 13.8, "structure_from_learned_potential": {"lattice_angstrom": [[11.814, 0.0, 0.0], [0.0, 11.814, 0.0], [0.0, 0.0, 34.394]], "sites_fractional": [["Ga", 0.0127, 0.0054, 0.4259], ["Ga", 0.1907, 0.2235, 0.4303], ["Ga", 0.0393, 0.5566, 0.4306], ["Ga", 0.2251, 0.7651, 0.4319], ["Ga", 0.5089, 0.023, 0.422], ["Ga", 0.7971, 0.261, 0.4449], ["Ga", 0.5584, 0.5309, 0.4328], ["Ga", 0.8151, 0.8247, 0.4213], ["As", 0.1175, 0.3844, 0.3884], ["Sb", 0.3607, 0.1397, 0.3856], ["As", 0.1274, 0.88, 0.3824], ["Sb", 0.3848, 0.634, 0.3953], ["As", 0.6483, 0.378, 0.3937], ["Sb", 0.8727, 0.1352, 0.3873], ["As", 0.6323, 0.8848, 0.3888], ["Sb", 0.8793, 0.6394, 0.3862], ["Ga", 0.0101, 0.2579, 0.3447], ["Ga", 0.2437, 0.003, 0.3421], ["Ga", 0.0148, 0.7541, 0.3415], ["Ga", 0.2489, 0.5006, 0.348], ["Ga", 0.5161, 0.2594, 0.3467], ["Ga", 0.7433, 0.0092, 0.3434], ["Ga", 0.5108, 0.7487, 0.3457], ["Ga", 0.7426, 0.5036, 0.3451], ["As", 0.125, 0.125, 0.3005], ["Sb", 0.375, 0.375, 0.3005], ["As", 0.125, 0.625, 0.3005], ["Sb", 0.375, 0.875, 0.3005], ["As", 0.625, 0.125, 0.3005], ["Sb", 0.875, 0.375, 0.3005], ["As", 0.625, 0.625, 0.3005], ["Sb", 0.875, 0.875, 0.3005], ["Ga", 0.0087, 0.0, 0.2576], ["Ga", 0.2413, 0.25, 0.2576], ["Ga", 0.0087, 0.5, 0.2576], ["Ga", 0.2413, 0.75, 0.2576], ["Ga", 0.5087, 0.0, 0.2576], ["Ga", 0.7413, 0.25, 0.2576], ["Ga", 0.5087, 0.5, 0.2576], ["Ga", 0.7413, 0.75, 0.2576], ["As", 0.125, 0.375, 0.2147], ["Sb", 0.375, 0.125, 0.2147], ["As", 0.125, 0.875, 0.2147], ["Sb", 0.375, 0.625, 0.2147], ["As", 0.625, 0.375, 0.2147], ["Sb", 0.875, 0.125, 0.2147], ["As", 0.625, 0.875, 0.2147], ["Sb", 0.875, 0.625, 0.2147], ["Ga", 0.0087, 0.25, 0.1717], ["Ga", 0.2413, 0.0, 0.1717], ["Ga", 0.0087, 0.75, 0.1717], ["Ga", 0.2413, 0.5, 0.1717], ["Ga", 0.5087, 0.25, 0.1717], ["Ga", 0.7413, 0.0, 0.1717], ["Ga", 0.5087, 0.75, 0.1717], ["Ga", 0.7413, 0.5, 0.1717], ["As", 0.125, 0.125, 0.1288], ["Sb", 0.375, 0.375, 0.1288], ["As", 0.125, 0.625, 0.1288], ["Sb", 0.375, 0.875, 0.1288], ["As", 0.625, 0.125, 0.1288], ["Sb", 0.875, 0.375, 0.1288], ["As", 0.625, 0.625, 0.1288], ["Sb", 0.875, 0.875, 0.1288], ["Ga", 0.0105, 0.9981, 0.0872], ["Ga", 0.2409, 0.2526, 0.087], ["Ga", 0.0168, 0.5017, 0.0864], ["Ga", 0.2288, 0.7561, 0.087], ["Ga", 0.5139, 0.9961, 0.086], ["Ga", 0.7389, 0.2448, 0.0866], ["Ga", 0.5148, 0.4994, 0.088], ["Ga", 0.7347, 0.7538, 0.0848], ["As", 0.1358, 0.3807, 0.0437], ["Sb", 0.3845, 0.1316, 0.0455], ["As", 0.1104, 0.8725, 0.0415], ["Sb", 0.3683, 0.6239, 0.0528], ["As", 0.6411, 0.3843, 0.0454], ["Sb", 0.8671, 0.111, 0.0455], ["As", 0.6163, 0.8757, 0.0389], ["Sb", 0.8783, 0.6287, 0.0458], ["Ga", 0.9997, 0.2562, 0.0129], ["Ga", 0.2206, 0.0248, 0.0129], ["Ga", 0.942, 0.7796, 0.9947], ["Ga", 0.2725, 0.4979, 0.0011], ["Ga", 0.4938, 0.2927, 0.0093], ["Ga", 0.7415, 0.9971, 0.9954], ["Ga", 0.4861, 0.7367, 0.0042], ["Ga", 0.8106, 0.4558, 0.0043], ["O", 0.8183, 0.7334, 0.9], ["Si", 0.9694, 0.4161, 0.4932], ["O", 0.5937, 0.5079, 0.926], ["Si", 0.4201, 0.7643, 0.6367], ["O", 0.5298, 0.4747, 0.6485], ["O", 0.3386, 0.5449, 0.7056], ["Si", 0.6742, 0.6553, 0.8117], ["O", 0.6719, 0.9204, 0.913], ["O", 0.7107, 0.5185, 0.5476], ["O", 0.6592, 0.926, 0.8033], ["Si", 0.2157, 0.3378, 0.5066], ["Si", 0.5817, 0.1804, 0.4976], ["O", 0.3701, 0.4206, 0.909], ["O", 0.2449, 0.0382, 0.9538], ["O", 0.2079, 0.7944, 0.9226], ["O", 0.5966, 0.6078, 0.7101], ["O", 0.2723, 0.3012, 0.4663], ["Si", 0.2764, 0.6644, 0.6994], ["O", 0.9251, 0.3082, 0.4688], ["O", 0.9165, 0.1878, 0.8728], ["Si", 0.0337, 0.2405, 0.8801], ["Si", 0.6268, 0.7315, 0.7269], ["O", 0.0064, 0.8362, 0.6674], ["Si", 0.0752, 0.4903, 0.8609], ["Si", 0.0596, 0.9389, 0.6932], ["O", 0.2428, 0.3385, 0.7042], ["O", 0.0403, 0.502, 0.7403], ["Si", 0.999, 0.9013, 0.838], ["O", 0.0044, 0.8793, 0.592], ["O", 0.1424, 0.2081, 0.8508], ["Si", 0.1475, 0.2527, 0.7208], ["O", 0.1249, 0.052, 0.5703], ["O", 0.5266, 0.2723, 0.9526], ["O", 0.5937, 0.1112, 0.5381], ["Si", 0.5662, 0.9974, 0.8982], ["Si", 0.0759, 0.8324, 0.9216], ["O", 0.8198, 0.9172, 0.6435], ["O", 0.8629, 0.2071, 0.6415], ["O", 0.3671, 0.3694, 0.9825], ["O", 0.2405, 0.5971, 0.9626], ["Si", 0.9648, 0.8188, 0.7602], ["O", 0.4025, 0.8903, 0.656], ["Si", 0.5077, 0.2746, 0.7567], ["O", 0.2709, 0.0417, 0.8783], ["O", 0.9066, 0.351, 0.9879], ["Si", 0.6421, 0.5954, 0.9585], ["O", 0.3118, 0.1781, 0.58], ["O", 0.0495, 0.905, 0.7384], ["O", 0.9747, 0.0454, 0.6842], ["O", 0.0482, 0.2463, 0.6884], ["O", 0.5062, 0.3642, 0.58], ["O", 0.8695, 0.4968, 0.604], ["O", 0.4961, 0.5076, 0.5246], ["O", 0.7189, 0.3165, 0.9239], ["O", 0.6437, 0.7282, 0.9451], ["Si", 0.3344, 0.0712, 0.9181], ["O", 0.2076, 0.1339, 0.7325], ["O", 0.5349, 0.0874, 0.4674], ["O", 0.7121, 0.031, 0.7043], ["O", 0.686, 0.1242, 0.9694], ["O", 0.7739, 0.0902, 0.7763], ["O", 0.0952, 0.1219, 0.994], ["O", 0.4955, 0.0843, 0.6075], ["Si", 0.755, 0.9201, 0.6835], ["O", 0.3668, 0.6434, 0.9017], ["O", 0.0105, 0.8055, 0.8041], ["O", 0.051, 0.962, 0.9388], ["O", 0.352, 0.9663, 0.7438], ["Si", 0.6798, 0.4299, 0.8999], ["O", 0.1096, 0.1048, 0.4482], ["O", 0.5171, 0.9448, 0.8587], ["O", 0.4205, 0.8572, 0.5241], ["O", 0.844, 0.2046, 0.7161], ["O", 0.6363, 0.5869, 0.4747], ["O", 0.5916, 0.9112, 0.5733], ["Si", 0.5344, 0.4371, 0.8281], ["O", 0.3105, 0.0906, 0.6495], ["Si", 0.3982, 0.3223, 0.938], ["Si", 0.4052, 0.8432, 0.7504], ["O", 0.7192, 0.8, 0.6989], ["O", 0.6999, 0.2329, 0.4839], ["Si", 0.1321, 0.9178, 0.578], ["Si", 0.8124, 0.4391, 0.5653], ["O", 0.9131, 0.4208, 0.5359], ["O", 0.0892, 0.1913, 0.9229], ["O", 0.646, 0.2867, 0.6378], ["O", 0.3893, 0.7733, 0.9652], ["O", 0.1638, 0.2274, 0.5284], ["O", 0.95, 0.7012, 0.7377], ["Si", 0.5088, 0.8102, 0.5558], ["Si", 0.5954, 0.5864, 0.6629], ["O", 0.9408, 0.5305, 0.4702], ["O", 0.4242, 0.2747, 0.641], ["O", 0.6005, 0.3847, 0.8652], ["O", 0.3168, 0.7488, 0.7347], ["Si", 0.2928, 0.9001, 0.5125], ["O", 0.1505, 0.6434, 0.4488], ["O", 0.6286, 0.2253, 0.7401], ["O", 0.0459, 0.3787, 0.8854], ["Si", 0.1945, 0.0865, 0.8409], ["O", 0.5622, 0.5999, 0.9962], ["Si", 0.5982, 0.049, 0.5787], ["Si", 0.6465, 0.2049, 0.9343], ["Si", 0.2827, 0.9578, 0.6507], ["O", 0.0123, 0.7469, 0.9506], ["O", 0.3425, 0.2072, 0.923], ["O", 0.1405, 0.6567, 0.7002], ["Si", 0.7875, 0.9649, 0.7948], ["O", 0.8796, 0.7139, 0.6203], ["Si", 0.7498, 0.2258, 0.614], ["Si", 0.7366, 0.1429, 0.735], ["O", 0.4495, 0.3753, 0.7318], ["O", 0.3135, 0.6985, 0.6558], ["O", 0.4957, 0.2846, 0.5079], ["O", 0.7722, 0.3127, 0.5788], ["O", 0.7692, 0.5536, 0.9665], ["O", 0.4431, 0.8389, 0.7963], ["Si", 0.3382, 0.5254, 0.8795], ["O", 0.2198, 0.9019, 0.6139], ["O", 0.6814, 0.7106, 0.7689], ["O", 0.5203, 0.3294, 0.7997], ["Si", 0.0177, 0.6072, 0.7118], ["O", 0.2042, 0.5294, 0.8709], ["Si", 0.3229, 0.427, 0.7275], ["Si", 0.1079, 0.0824, 0.948], ["O", 0.6149, 0.5333, 0.8091], ["Si", 0.2245, 0.1233, 0.5484], ["Si", 0.9323, 0.1778, 0.6807], ["O", 0.0206, 0.8374, 0.8788], ["Si", 0.115, 0.4339, 0.7722], ["O", 0.0947, 0.9961, 0.8336], ["O", 0.7115, 0.0983, 0.6009], ["O", 0.9064, 0.91, 0.4499], ["O", 0.599, 0.7405, 0.839], ["O", 0.8128, 0.8681, 0.967], ["O", 0.1064, 0.4174, 0.5005], ["Si", 0.3124, 0.0893, 0.7589], ["O", 0.4227, 0.1691, 0.757], ["O", 0.8426, 0.8849, 0.7608], ["Si", 0.3008, 0.7014, 0.9389], ["O", 0.0963, 0.3012, 0.7616], ["O", 0.1922, 0.9469, 0.6856], ["O", 0.5876, 0.7065, 0.5402], ["O", 0.5384, 0.7043, 0.6486], ["O", 0.524, 0.8207, 0.7279], ["Si", 0.3863, 0.16, 0.6184], ["Si", 0.451, 0.3833, 0.5366], ["O", 0.2775, 0.0862, 0.8041], ["Si", 0.553, 0.8621, 0.8234], ["O", 0.294, 0.0368, 0.5207], ["O", 0.7264, 0.5816, 0.6516], ["O", 0.1901, 0.853, 0.5416], ["O", 0.6104, 0.1283, 0.8972], ["O", 0.3144, 0.3911, 0.5348], ["Si", 0.8504, 0.6213, 0.8728], ["Si", 0.8562, 0.5885, 0.6377], ["O", 0.4176, 0.4989, 0.842], ["O", 0.8008, 0.6504, 0.8297], ["O", 0.784, 0.508, 0.8867], ["O", 0.8707, 0.9537, 0.8323], ["O", 0.4246, 0.7669, 0.5904], ["Si", 0.5289, 0.3527, 0.6261], ["O", 0.984, 0.5911, 0.8719], ["O", 0.9409, 0.5706, 0.6748], ["Si", 0.7416, 0.8105, 0.9287], ["O", 0.2731, 0.8642, 0.4687], ["Si", 0.9305, 0.8361, 0.6283], ["Si", 0.6116, 0.5808, 0.5213], ["O", 0.4529, 0.0071, 0.9262], ["O", 0.0708, 0.4672, 0.8146], ["O", 0.2522, 0.4555, 0.7677]]}, "structure_after_r2scan": {"lattice_angstrom": [[11.814, 0.0, 0.0], [0.0, 11.814, 0.0], [0.0, 0.0, 34.394]], "sites_fractional": [["Ga", 0.0181, 0.0014, 0.4223], ["Ga", 0.1941, 0.2259, 0.4274], ["Ga", 0.0382, 0.552, 0.4274], ["Ga", 0.2304, 0.7621, 0.4278], ["Ga", 0.5142, 0.0219, 0.4186], ["Ga", 0.81, 0.2574, 0.4443], ["Ga", 0.5581, 0.5182, 0.4298], ["Ga", 0.8156, 0.8221, 0.4193], ["As", 0.1176, 0.3849, 0.387], ["Sb", 0.3619, 0.1369, 0.3849], ["As", 0.1302, 0.8766, 0.3798], ["Sb", 0.3892, 0.6305, 0.3948], ["As", 0.6513, 0.3712, 0.3916], ["Sb", 0.876, 0.1329, 0.3863], ["As", 0.6341, 0.8822, 0.3871], ["Sb", 0.8766, 0.6367, 0.3853], ["Ga", 0.0106, 0.2577, 0.3438], ["Ga", 0.245, 0.0037, 0.341], ["Ga", 0.0127, 0.7518, 0.341], ["Ga", 0.2497, 0.5018, 0.3475], ["Ga", 0.5156, 0.2572, 0.3461], ["Ga", 0.744, 0.0099, 0.3429], ["Ga", 0.5109, 0.7469, 0.3451], ["Ga", 0.7412, 0.5029, 0.3443], ["As", 0.125, 0.125, 0.3005], ["Sb", 0.375, 0.375, 0.3005], ["As", 0.125, 0.625, 0.3005], ["Sb", 0.375, 0.875, 0.3005], ["As", 0.625, 0.125, 0.3005], ["Sb", 0.875, 0.375, 0.3005], ["As", 0.625, 0.625, 0.3005], ["Sb", 0.875, 0.875, 0.3005], ["Ga", 0.0087, 0.0, 0.2576], ["Ga", 0.2413, 0.25, 0.2576], ["Ga", 0.0087, 0.5, 0.2576], ["Ga", 0.2413, 0.75, 0.2576], ["Ga", 0.5087, 0.0, 0.2576], ["Ga", 0.7413, 0.25, 0.2576], ["Ga", 0.5087, 0.5, 0.2576], ["Ga", 0.7413, 0.75, 0.2576], ["As", 0.125, 0.375, 0.2147], ["Sb", 0.375, 0.125, 0.2147], ["As", 0.125, 0.875, 0.2147], ["Sb", 0.375, 0.625, 0.2147], ["As", 0.625, 0.375, 0.2147], ["Sb", 0.875, 0.125, 0.2147], ["As", 0.625, 0.875, 0.2147], ["Sb", 0.875, 0.625, 0.2147], ["Ga", 0.0087, 0.25, 0.1717], ["Ga", 0.2413, 0.0, 0.1717], ["Ga", 0.0087, 0.75, 0.1717], ["Ga", 0.2413, 0.5, 0.1717], ["Ga", 0.5087, 0.25, 0.1717], ["Ga", 0.7413, 0.0, 0.1717], ["Ga", 0.5087, 0.75, 0.1717], ["Ga", 0.7413, 0.5, 0.1717], ["As", 0.125, 0.125, 0.1288], ["Sb", 0.375, 0.375, 0.1288], ["As", 0.125, 0.625, 0.1288], ["Sb", 0.375, 0.875, 0.1288], ["As", 0.625, 0.125, 0.1288], ["Sb", 0.875, 0.375, 0.1288], ["As", 0.625, 0.625, 0.1288], ["Sb", 0.875, 0.875, 0.1288], ["Ga", 0.0087, 0.9979, 0.0864], ["Ga", 0.2435, 0.2485, 0.0864], ["Ga", 0.0196, 0.4986, 0.086], ["Ga", 0.2292, 0.7541, 0.0863], ["Ga", 0.5137, 0.9936, 0.0849], ["Ga", 0.7394, 0.2419, 0.0857], ["Ga", 0.5132, 0.5, 0.0869], ["Ga", 0.735, 0.7501, 0.0844], ["As", 0.1318, 0.3704, 0.0418], ["Sb", 0.3796, 0.1229, 0.0424], ["As", 0.1031, 0.8652, 0.0401], ["Sb", 0.3591, 0.6139, 0.0498], ["As", 0.6381, 0.3791, 0.0433], ["Sb", 0.8625, 0.1035, 0.043], ["As", 0.6087, 0.8617, 0.0371], ["Sb", 0.8761, 0.6195, 0.0453], ["Ga", 0.9922, 0.2484, 0.0095], ["Ga", 0.2117, 0.0168, 0.0108], ["Ga", 0.9342, 0.7637, 0.9919], ["Ga", 0.266, 0.4819, 0.998], ["Ga", 0.4907, 0.2839, 0.007], ["Ga", 0.7353, 0.9785, 0.9948], ["Ga", 0.4759, 0.7207, 0.9996], ["Ga", 0.809, 0.4479, 0.0024], ["O", 0.8135, 0.7099, 0.8983], ["Si", 0.9795, 0.4109, 0.4912], ["O", 0.5924, 0.4853, 0.923], ["Si", 0.418, 0.7431, 0.6329], ["O", 0.5362, 0.454, 0.6461], ["O", 0.3324, 0.5232, 0.7016], ["Si", 0.6768, 0.6357, 0.8091], ["O", 0.6678, 0.8979, 0.9084], ["O", 0.7131, 0.5032, 0.5448], ["O", 0.6545, 0.905, 0.7955], ["Si", 0.2217, 0.3293, 0.505], ["Si", 0.5989, 0.1831, 0.4936], ["O", 0.3669, 0.3952, 0.9038], ["O", 0.2391, 0.0181, 0.95], ["O", 0.1991, 0.7688, 0.9166], ["O", 0.6044, 0.5882, 0.7066], ["O", 0.2754, 0.3049, 0.4632], ["Si", 0.2744, 0.6448, 0.695], ["O", 0.9451, 0.3074, 0.4624], ["O", 0.9144, 0.1655, 0.8612], ["Si", 0.0304, 0.214, 0.8723], ["Si", 0.6342, 0.7112, 0.7244], ["O", 0.0047, 0.8157, 0.6633], ["Si", 0.0714, 0.4659, 0.8562], ["Si", 0.0568, 0.9158, 0.6905], ["O", 0.239, 0.3168, 0.7002], ["O", 0.039, 0.4795, 0.7342], ["Si", 0.9899, 0.879, 0.8361], ["O", 0.0045, 0.8668, 0.5885], ["O", 0.1424, 0.1834, 0.8435], ["Si", 0.1454, 0.2294, 0.7171], ["O", 0.1219, 0.0398, 0.5658], ["O", 0.5227, 0.2539, 0.9495], ["O", 0.5975, 0.0944, 0.5296], ["Si", 0.5626, 0.9768, 0.8948], ["Si", 0.0682, 0.8093, 0.9192], ["O", 0.8176, 0.8968, 0.6388], ["O", 0.8659, 0.1796, 0.6367], ["O", 0.3618, 0.3531, 0.9784], ["O", 0.2355, 0.5737, 0.9572], ["Si", 0.9627, 0.7979, 0.7574], ["O", 0.4001, 0.8681, 0.6525], ["Si", 0.504, 0.2552, 0.7538], ["O", 0.2694, 0.0196, 0.8743], ["O", 0.9041, 0.3451, 0.983], ["Si", 0.6338, 0.5769, 0.9556], ["O", 0.3034, 0.1694, 0.5796], ["O", 0.054, 0.8765, 0.735], ["O", 0.9655, 0.0196, 0.6836], ["O", 0.0482, 0.2174, 0.6839], ["O", 0.5142, 0.3432, 0.578], ["O", 0.8731, 0.4783, 0.6004], ["O", 0.4963, 0.4995, 0.526], ["O", 0.7169, 0.292, 0.9211], ["O", 0.6329, 0.7081, 0.9402], ["Si", 0.3294, 0.0492, 0.9148], ["O", 0.2078, 0.1122, 0.729], ["O", 0.5673, 0.1107, 0.4556], ["O", 0.7093, 0.0126, 0.6991], ["O", 0.6796, 0.101, 0.9665], ["O", 0.7699, 0.0721, 0.7714], ["O", 0.0888, 0.1104, 0.9884], ["O", 0.493, 0.0738, 0.5989], ["Si", 0.7571, 0.9012, 0.68], ["O", 0.3591, 0.6201, 0.896], ["O", 0.0034, 0.7839, 0.8017], ["O", 0.046, 0.9388, 0.9365], ["O", 0.3607, 0.9493, 0.7366], ["Si", 0.6801, 0.4069, 0.898], ["O", 0.1176, 0.1016, 0.4426], ["O", 0.5184, 0.9299, 0.8534], ["O", 0.4179, 0.8358, 0.5193], ["O", 0.8371, 0.1876, 0.7108], ["O", 0.6345, 0.5678, 0.4726], ["O", 0.5892, 0.8995, 0.5668], ["Si", 0.5376, 0.4176, 0.8252], ["O", 0.3178, 0.0705, 0.6468], ["Si", 0.3937, 0.3013, 0.9349], ["Si", 0.4088, 0.8243, 0.7456], ["O", 0.7235, 0.7803, 0.6953], ["O", 0.7194, 0.2425, 0.486], ["Si", 0.1311, 0.9057, 0.5742], ["Si", 0.8139, 0.4218, 0.562], ["O", 0.911, 0.4023, 0.5314], ["O", 0.0816, 0.1598, 0.9145], ["O", 0.6512, 0.2646, 0.6353], ["O", 0.3827, 0.7526, 0.9588], ["O", 0.1704, 0.2122, 0.5225], ["O", 0.9471, 0.6805, 0.7345], ["Si", 0.5085, 0.7951, 0.5515], ["Si", 0.5985, 0.5683, 0.6597], ["O", 0.9509, 0.5277, 0.47], ["O", 0.4286, 0.256, 0.6388], ["O", 0.6037, 0.3646, 0.8619], ["O", 0.3201, 0.7316, 0.7286], ["Si", 0.2924, 0.8883, 0.5096], ["O", 0.1516, 0.6407, 0.4421], ["O", 0.62, 0.2025, 0.7343], ["O", 0.0439, 0.3518, 0.8791], ["Si", 0.1912, 0.0585, 0.837], ["O", 0.5479, 0.5814, 0.9913], ["Si", 0.5979, 0.0368, 0.5715], ["Si", 0.6407, 0.1832, 0.9321], ["Si", 0.2829, 0.9397, 0.6473], ["O", 0.0062, 0.7246, 0.9486], ["O", 0.3401, 0.1852, 0.9195], ["O", 0.1384, 0.6414, 0.6966], ["Si", 0.7837, 0.9466, 0.7901], ["O", 0.8834, 0.6961, 0.6138], ["Si", 0.7529, 0.2056, 0.61], ["Si", 0.731, 0.1237, 0.7303], ["O", 0.444, 0.3544, 0.7286], ["O", 0.3103, 0.6757, 0.6506], ["O", 0.5072, 0.2817, 0.5046], ["O", 0.7744, 0.2954, 0.5756], ["O", 0.7625, 0.5435, 0.9645], ["O", 0.4407, 0.8207, 0.7917], ["Si", 0.3354, 0.5002, 0.8748], ["O", 0.2223, 0.8902, 0.6089], ["O", 0.691, 0.6876, 0.7657], ["O", 0.527, 0.3118, 0.7956], ["Si", 0.0161, 0.5895, 0.7081], ["O", 0.203, 0.5005, 0.8634], ["Si", 0.3174, 0.4057, 0.7241], ["Si", 0.102, 0.061, 0.9439], ["O", 0.6154, 0.5149, 0.8056], ["Si", 0.2251, 0.1113, 0.5462], ["Si", 0.9291, 0.1537, 0.6775], ["O", 0.0078, 0.8155, 0.8768], ["Si", 0.1077, 0.412, 0.7679], ["O", 0.0883, 0.9706, 0.8317], ["O", 0.711, 0.0825, 0.5941], ["O", 0.9108, 0.9071, 0.4456], ["O", 0.5984, 0.7233, 0.8341], ["O", 0.8047, 0.8464, 0.9643], ["O", 0.1139, 0.4121, 0.5024], ["Si", 0.3117, 0.0652, 0.7555], ["O", 0.4154, 0.1531, 0.7571], ["O", 0.8444, 0.8708, 0.7556], ["Si", 0.2942, 0.6786, 0.9336], ["O", 0.0892, 0.2796, 0.7566], ["O", 0.1872, 0.9314, 0.6805], ["O", 0.5923, 0.6955, 0.5361], ["O", 0.5349, 0.6819, 0.6452], ["O", 0.5291, 0.7977, 0.7246], ["Si", 0.3867, 0.1446, 0.6153], ["Si", 0.4579, 0.3716, 0.5357], ["O", 0.2705, 0.0447, 0.7992], ["Si", 0.5513, 0.8445, 0.8188], ["O", 0.3008, 0.0233, 0.5207], ["O", 0.7268, 0.5694, 0.6452], ["O", 0.187, 0.841, 0.5373], ["O", 0.6051, 0.1082, 0.8943], ["O", 0.3214, 0.374, 0.5343], ["Si", 0.8494, 0.5986, 0.8718], ["Si", 0.8578, 0.5732, 0.633], ["O", 0.4181, 0.476, 0.8377], ["O", 0.8008, 0.6284, 0.8284], ["O", 0.7854, 0.4836, 0.8849], ["O", 0.8625, 0.9312, 0.8282], ["O", 0.4267, 0.7508, 0.5866], ["Si", 0.5346, 0.3321, 0.6243], ["O", 0.9833, 0.5676, 0.869], ["O", 0.9406, 0.5568, 0.6703], ["Si", 0.7349, 0.7889, 0.9263], ["O", 0.2697, 0.8646, 0.4649], ["Si", 0.9298, 0.8189, 0.624], ["Si", 0.6137, 0.5671, 0.5193], ["O", 0.4477, 0.9831, 0.9218], ["O", 0.0596, 0.4478, 0.8094], ["O", 0.2454, 0.4331, 0.7639]]}, "definitions": "The barrier for holes is the channel's valence edge less the insulator's, and that for electrons is the insulator's conduction edge less the channel's. By our own rule, the glass's valence edge passes over one filled level for every 20 anions, which in oxides usually puts it 0.2 to 0.7 eV under the highest, and with nitrogen can put it further. Its conduction edge passes over up to as many empty levels that are spread over fewer than ten atoms.", "run_times": ["r²SCAN and HSE06 on the channel's crystal in our DFT code (8 atoms): 91 s on 16 vCPUs (AMD EPYC).", "melt, quench and vibrations of the glass with PET-MAD, 6 runs (117 atoms): 2,438 to 2,602 s each on 4 vCPUs (AMD EPYC).", "r²SCAN relaxation of the glass in our DFT code, 6 runs (117 atoms): 114 to 294 s each on 16 vCPUs (AMD EPYC, Intel Xeon).", "levels of the glass in our DFT code, once with HSE06 and twice with dielectric-dependent PBE0, 6 runs (117 atoms): 205 to 374 s each on 16 vCPUs (AMD EPYC, Intel Xeon).", "melt and quench of the insulator on the channel with PET-MAD, 10 runs (259 atoms): 709 to 1,507 s each on 16 vCPUs (AMD EPYC, Intel Xeon).", "r²SCAN relaxation of the stack in our DFT code, 10 runs (259 atoms): 212 to 640 s each on 16 vCPUs (AMD EPYC, Intel Xeon)."]}